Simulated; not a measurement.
{"formula": "Sc5RuGa4", "space_group": "P4/mmm", "property": "optical response and colour of a metal", "method": {"name": "r²SCAN", "program": "dft", "known_error": "In our tests on 21 metals, its reflectance near 633 nm missed the measured one by 4 percentage points in the median, but by 19 to 28 in copper, TiN and AuAl₂, and in an earlier test by 38 in VN."}, "notes": ["The spectrum is that of independent particles, without local fields or spin–orbit coupling. The free electrons' damping isn't calculated, but taken as 0.1 eV. The transitions between bands are smeared by 0.1 eV, and their lifetimes, which would smooth peaks and dips, are left out.", "A reflectance is a flat surface's at normal incidence, and the colour is that of its mirror reflection in daylight. They and ε are means over polarisations. The film is free-standing and has that mean ε, and the sunlight is AM1.5G. The sphere is far smaller than the wavelength, and a value for a range is a mean over photon energy.", "The lowest plasmon is taken as the first energy at which ε₁ rises through zero with an ε₂ under 2, or under 5 if that zero is sharp. The strongest peak of energy loss can lie far higher. Over 8 eV ε₁ often grazes zero, so the plasmon can be many eV wide, and another zero could have counted. Its energy hasn't been tested against measurement."], "structure": {"cell": {"a": 3.294, "c": 16.748}, "sites": [["Sc", "1a", 0, 0, 0], ["Sc", "2g", 0, 0, 0.2065], ["Sc", "2g", 0, 0, 0.4102], ["Ru", "1d", 0.5, 0.5, 0.5], ["Ga", "2h", 0.5, 0.5, 0.1036], ["Ga", "2h", 0.5, 0.5, 0.31]], "relaxed_in": "r²SCAN", "starting_structure": "a calculated one from the Alexandria database"}, "values": {"unscreened_plasma_energy_of_free_electrons_eV": 3.31, "least_unscreened_plasma_energy_over_polarisations_eV": 3.0, "polarisation_of_plasmon_and_onset": "across c", "lowest_plasmon_eV": 14.11, "interband_onset_eV": null, "reflectance_percent": {"450 nm": 56, "550 nm": 56, "633 nm": 59, "650 nm": 59}, "permittivity_at_633_nm": {"ε1": 0.45, "ε2": 28}, "interband_ε2": {"0.5 eV": 14, "0.75 eV": 17, "1 eV": 22, "1.25 eV": 34, "1.5 eV": 34, "2 eV": 27, "3 eV": 17, "5 eV": 9.9}, "colour_CIELAB": {"L*": 80, "a*": 1, "b*": 1, "C*": 2}, "sunlight_absorbed_by_an_opaque_piece_percent": 44, "daylight_through_a_10_nm_film_percent": 18, "width_of_hyperbolic_range_eV": 0.0, "absorption_of_a_small_sphere_in_water_um2_per_um3": {"400 to 700 nm": 12, "700 to 1350 nm": 3.2}, "mean_interband_ε2_from_800_to_2500_nm": 25}, "ground_state": {"method": "r²SCAN", "program": "dft", "energy_above_hull_meV_per_atom": 20, "magnetic_order": "none"}, "notes_on_the_results": {"notes": ["The free electrons' plasma energy is 3.31 eV (3.5 across c and 3.0 along c). The plasmon is given for light polarised across c, where the crystal conducts best. That polarisation's ε₁ first rises through zero at 0.58 eV, but with an ε₂ of 14 that is too damped to count as a plasmon. The lowest zero that is sharp, or has little loss, is the plasmon at 14.11 eV.", "Up to 8 eV, the mean ε₂ of the transitions between bands has a local peak of 36 at 1.4 eV. For light polarised across c, the ε₂ of the transitions between bands is already over 1 at 0.3 eV, the lowest energy that is looked at, so no onset is given. A clear window, in which it stays under 1 just above the plasmon, is looked for only where the plasmon lies under 5 eV.", "At 633 nm, depending on the polarisation, it reflects 60% across c and 56% along c, a contrast of 3 points by the unrounded values.", "The absorption of a small sphere of it in water has no strong, clear peak between 0.5 and 5 eV, but rises to 54 μm² per μm³ by 5 eV. The sphere's plasmon needs ε₁ near −3.5 and a small ε₂.", "From 2.21 eV to 2.48 eV, ε₁ is negative for one polarisation and positive for another, and that is the widest of several such stretches. But to count as hyperbolic it has to be larger in size than ε₂ in both, and no such range is 0.05 eV wide. Within that stretch it comes nearest at 2.36 eV, where ε is −1.2 + 22i across c and 1.2 + 21i along c."]}, "run_times": {"this_property": ["r²SCAN single point with independent-particle optics (10 atoms, 507 k-points, 147 bands, k·p interpolation between the k-points): 1.8 min on 4 vCPUs (AMD EPYC)."]}}